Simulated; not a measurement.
{"property": "adsorption energy", "adsorbate": "Y(iPr-fmd)3", "adsorbate_name": "tris(N,N'-diisopropylformamidinato)yttrium", "adsorbate_formula": "C21H45N6Y", "surface": "bare Cu(111)", "series": ["Adsorption of compounds of Y on bare Cu(111), changing the ligands"], "definition": "The energy of the slab with one adsorbate, less those of the relaxed clean slab and the free adsorbate, so that a negative one means binding. It has no zero-point, thermal or spin–orbit term.", "method": "Plane-wave PAW DFT, with a dipole correction and Gaussian smearing of 0.2 eV, extrapolated to none. r²SCAN+rVV10 relaxed the slabs at a cutoff of 570 eV with a shifted 2×2 mesh, and their energies are single points with a shifted 3×3 mesh. rev-vdW-DF2 and vdW-DF2 each relaxed the lowest structure and its references again, with no search of its own (so a looser form may be lower in it) and with the slab scaled to its own lattice, at 510 eV (570 for vdW-DF2). The free adsorbate is in a box, at Γ with 0.01 eV of smearing, relaxed from a conformer that the learned potential OrbMol chose. The DFT code's cutoffs are the middle of a smooth edge, and its single points have its search for lower electronic states. The slab's runs have no spin.", "slab": "The slab was cut from the bulk crystal, with 4 atomic layers. The lowest 2 are held at the bulk's places. Its pattern was then repeated in a wider cell. Its cell has 108 Cu, and one adsorbate on one side, which is 0.67 per nm².", "search": "The learned potential PET-MAD with D3 and another learned potential proposed poses from 240 starts and 48 further moves. DFT took a few steps in 10 trials, and went on to relax 3. The search was for the whole molecule, and didn't look for its reactions, whose products may lie much lower. Starts were put in contact, so a barrier may lie between the gas and a structure here.", "known_errors": "Against 16 measured energies of NH₃ and small organic molecules on Cu, Ag, Au and Pt, r²SCAN+rVV10 failed our check. It missed them by 0.22 eV on average (31% of their mean), always binding too strongly, and changes between like cases by 0.22 eV (42%). The other methods' errors in the energies were 11% in rev-vdW-DF2, 34% in vdW-DF2 and 55% in RPBE (4 cases). None of those adsorbates had Y. Against the RPA on its own structures, on Cu, Ru, Mo and TiN, r²SCAN+rVV10 bound molecules more strongly by 0.42 eV on average (44%, in 38 cases), and atoms and radicals by 0.45 eV (12%, in 17). rev-vdW-DF2 did so by 21% and 13%. In 70 random cases, two searches that were at least as thorough as this one differed by over 0.05 eV in five (by up to 1.2 eV, or about 50%), and in a sixth only one of them found a minimum with the molecule whole. So a lower structure is missed in a few per cent or more. In 25 cases, 1.3 to 2 times the area moved the energy by 0.02 eV on average (1%), and 0.19 at most. On ten metallic faces two more held layers moved CO's and O's energies by 0.06 eV on average (2%), and by 0.13 at most.", "adsorption_energy_eV": {"r²SCAN+rVV10": -1.77, "rev-vdW-DF2": -1.27, "vdW-DF2": -0.96}, "agreement": "The 3 functionals agree on the sign. They span 0.81 eV, or 46% of r²SCAN+rVV10's value.", "log10_of_the_desorption_rate_per_s": {"about": "Only an estimate, which takes the binding energy for the barrier. Its prefactor of 1e16 per second is assumed, and could be off by two or three powers of ten. Each 0.1 eV of error in the energy is about another, and r²SCAN+rVV10 mostly binds too strongly, so the true rate is probably higher, and may lie outside the range. A reaction may come first.", "150 °C": {"r²SCAN+rVV10": -5, "range_over_the_functionals": [-5, 5]}, "300 °C": {"r²SCAN+rVV10": 0, "range_over_the_functionals": [0, 8]}}, "in_r²SCAN+rVV10": {"geometry": {"about": "A bond here is a distance within 0.4 Å of the sum of two covalent radii, or 0.3 Å with H.", "binding": "1 of its H is bonded to 1 Cu of the surface.", "bonds_to_the_surface": {"adsorbate H (which had bonds to 1 C) to surface Cu": {"ang": [1.92], "bond_index_ICOBI": [0.05]}}, "height_of_its_lowest_C_over_the_outermost_Cu_ang": 3.04, "its_most_changed_bonds_free_and_adsorbed_ang": {"Y–N": [[2.36, 2.397], [2.36, 2.396], [2.36, 2.363], [2.36, 2.363]], "C–H": [[1.102, 1.136], [1.102, 1.136], [1.102, 1.112], [1.102, 1.111]], "C–C": [[1.527, 1.515], [1.527, 1.515], [1.524, 1.522], [1.524, 1.523]]}, "largest_move_in_the_slab_but_for_H_ang": {"Cu": 0.02}, "shortest_distance_to_its_periodic_images_ang": 2.73}, "parts_of_the_energy_eV": {"straining_the_slab": 0.0, "straining_the_adsorbate": 0.51, "between_its_periodic_images_without_the_slab": -0.11, "joining_the_two_in_those_shapes": -2.17}, "rVV10's_term_within_the_whole_eV": -1.4, "bader_charges_e": {"net_on_the_adsorbate's_atoms": -0.03, "at_its_closest_bonds_before_and_after": {"adsorbate H (which had bonds to 1 C)": [-0.04, -0.07], "surface Cu": [-0.03, 0.01]}}, "dipole_of_the_free_adsorbate_debye": 0.01, "work_function_clean_and_covered_eV": [4.94, 4.14], "d_band_centre_of_the_clean_site_from_the_fermi_level_eV": {"Cu": -2.6}, "other_relaxed_structures": [{"binding": "Its H is near enough to the surface's Cu for a long or partial bond.", "closest_bonds": ["adsorbate H (which had bonds to 1 C) to surface Cu, 1.94 Å"], "energy_from_the_same_zero_eV": -1.71}], "structure": {"about": "In Å, from the slab's nearest atom, with z along the outward normal.", "cell_ang": [[13.081, 0.0, 0.0], [-6.541, 11.329, 0.0], [0.0, 0.0, 30.0]], "adsorbate": ["Y -1.01 3.11 4.81", "C -3.00 7.22 3.55", "C -1.92 6.27 3.05", "C -0.53 6.85 3.21", "N -1.99 4.95 3.64", "C -3.07 4.22 3.39", "N -3.21 3.04 3.95", "C -4.34 2.18 3.62", "C -5.66 2.93 3.47", "C -4.47 1.12 4.70", "H -2.94 8.17 3.00", "H -4.00 6.81 3.40", "H -2.86 7.43 4.62", "H -2.11 6.16 1.94", "H -0.46 7.81 2.70", "H -0.30 7.00 4.26", "H 0.22 6.18 2.78", "H -3.84 4.61 2.69", "H -4.13 1.67 2.65", "H -5.89 3.48 4.39", "H -6.47 2.21 3.28", "H -5.66 3.63 2.63", "H -4.77 1.58 5.64", "H -3.51 0.61 4.87", "H -5.21 0.37 4.42", "C 0.91 -1.04 3.50", "C -0.17 -0.07 3.05", "C -1.56 -0.64 3.25", "N -0.07 1.24 3.64", "C 1.01 1.95 3.36", "N 1.18 3.14 3.92", "C 2.32 3.96 3.55", "C 3.64 3.19 3.47", "C 2.45 5.09 4.57", "H 0.82 -1.99 2.95", "H 0.82 -1.25 4.57", "H 1.91 -0.65 3.31", "H -0.04 0.04 1.92", "H -1.67 -1.60 2.74", "H -1.75 -0.80 4.32", "H -2.32 0.04 2.86", "H 1.75 1.56 2.64", "H 2.14 4.42 2.56", "H 3.85 2.70 4.43", "H 4.45 3.89 3.24", "H 3.64 2.44 2.68", "H 1.50 5.62 4.69", "H 2.73 4.68 5.55", "H 3.21 5.81 4.26", "C -0.69 -0.35 7.30", "C 0.06 0.95 7.58", "C 1.52 0.83 7.16", "N -0.57 2.05 6.87", "C -0.94 3.12 7.55", "N -1.37 4.18 6.88", "C -1.93 5.30 7.61", "C -3.42 5.44 7.27", "C -1.18 6.58 7.27", "H -0.23 -1.19 7.82", "H -1.74 -0.27 7.61", "H -0.67 -0.55 6.22", "H 0.01 1.15 8.66", "H 2.06 1.75 7.40", "H 1.59 0.67 6.08", "H 2.01 0.00 7.67", "H -0.90 3.13 8.65", "H -1.83 5.11 8.69", "H -3.96 4.53 7.56", "H -3.54 5.58 6.20", "H -3.86 6.29 7.79", "H -1.58 7.43 7.82", "H -1.26 6.78 6.20", "H -0.12 6.48 7.52"], "nearest_atoms_of_the_slab": ["Cu 0.00 0.00 0.00", "Cu -2.19 6.30 0.00", "Cu 2.18 3.79 0.01", "Cu 2.18 1.26 0.00", "Cu 0.00 7.56 -0.01", "Cu 4.36 2.52 0.01", "Cu -6.55 3.78 0.01", "Cu -4.37 5.03 0.00", "Cu -4.37 2.51 0.00", "Cu -2.19 -1.26 -0.01", "Cu 0.00 5.03 -0.01", "Cu -2.18 3.77 0.00", "Cu 0.00 -2.53 -0.01", "Cu -2.19 1.26 0.00", "Cu -4.37 0.00 0.01", "Cu 0.00 2.53 0.01", "Cu 2.18 6.30 0.01", "Cu -2.18 8.82 0.00", "Cu 2.18 -1.26 0.00", "Cu -4.37 7.55 0.00", "Cu -6.55 1.26 0.01", "Cu 4.36 5.04 0.01", "Cu -2.18 -3.78 0.01", "Cu 0.00 10.08 0.01", "Cu 4.36 0.00 0.01", "Cu -6.55 6.29 0.01", "Cu 2.18 8.81 0.01"]}}, "as_the_other_functionals_relaxed_it": {"rev-vdW-DF2": {"lattice_longer_by_percent": 1.3, "binding": "Its H is near enough to the surface's Cu for a long or partial bond.", "distance_from_its_H_to_Cu_ang": 2.01}, "vdW-DF2": {"lattice_longer_by_percent": 5.4, "binding": "Its H is near enough to the surface's Cu for a long or partial bond.", "distance_from_its_H_to_Cu_ang": 2.3}}, "orbital_levels_from_the_vacuum_eV": {"about": "An empty level within 1.2 eV of the vacuum is left out.", "r²SCAN+rVV10": {"free_adsorbate": {"highest_filled": -4.8}}}, "runs_below": "They are those on the slab with its adsorbate, and any that ran out of memory. The references' had like inputs, and are left out with their warnings. The first steps were stopped after six on purpose, which the DFT code can call a failure.", "run_times": ["relaxations with a learned potential, and not DFT (181 atoms): 79 s on one shared H100.", "search for poses with the learned potential PET-MAD-S 1.6.0 and D3 (181 atoms): 4,197 s on 16 vCPUs (AMD EPYC).", "r²SCAN+rVV10 first steps from several poses in the DFT code, 3 runs (181 atoms): 1,941 to 3,723 s each on 8 vCPUs (AMD EPYC).", "r²SCAN+rVV10 relaxation, 3 runs (181 atoms): 1,215 to 1,274 s each on 8 vCPUs (AMD EPYC).", "r²SCAN+rVV10 single point, 2 runs (181 atoms): 466 to 537 s each on 32 vCPUs (AMD EPYC).", "run in the DFT code that needed more memory, 3 runs: 22 to 75 s each on 8 vCPUs (AMD EPYC, Intel Xeon).", "rev-vdW-DF2 relaxation (181 atoms): 1,117 s on 8 vCPUs (AMD EPYC).", "rev-vdW-DF2 single point (181 atoms): 119 s on 32 vCPUs (Intel Xeon).", "vdW-DF2 relaxation (181 atoms): 1,311 s on 16 vCPUs (Intel Xeon).", "vdW-DF2 single point (181 atoms): 152 s on 32 vCPUs (AMD EPYC)."]}